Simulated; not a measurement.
{"material": "amorphous Mo₆₁Cu₂₃Al₁₆", "nominal_atomic_percent": {"Al": 16.0, "Cu": 23.0, "Mo": 61.0}, "how_its_cells_were_made": "The learned potential PET-MAD-S 1.6 cooled 6 melts of about 100 atoms (starting temperature 2100 to 2400 K) at 25 to 75 K/ps, with its pressure corrected to DFT's, to 45% of their starting temperature, and then to 300 K in a few ps. VASP, in r²SCAN at one k-point, without spin, then relaxed each glass's atoms and volume at 0 K. So fast a quench leaves more disorder than a real glass has, and the composition may really crystallise or unmix.", "cell": "Number 3 of 6. One cell's values scatter about the glass's.", "atoms_in_the_cell": {"Al": 16, "Cu": 22, "Mo": 60}, "structure": {"method": "A learned potential's quench, relaxed in r²SCAN by VASP.", "cubic_cell_side_angstrom": 11.341, "positions_angstrom": {"Al": [[3.58, 0.46, 6.27], [9.09, 4.75, 0.6], [4.94, 4.31, 3.71], [0.3, 8.73, 0.6], [7.14, 0.49, 9.44], [4.01, 8.24, 9.39], [0.75, 5.54, 3.65], [4.37, 5.69, 8.98], [8.83, 5.91, 3.1], [9.62, 0.08, 10.64], [1.49, 8.15, 7.84], [6.26, 10.35, 7.45], [3.27, 0.8, 1.77], [3.23, 4.96, 11.31], [0.75, 1.81, 2.08], [0.31, 4.41, 6.31]], "Cu": [[5.09, 10.45, 1.46], [9.17, 1.91, 8.87], [10.99, 3.47, 8.44], [5.33, 1.13, 7.85], [3.74, 9.83, 7.57], [4.72, 5.68, 1.83], [11.08, 4.03, 2.0], [4.67, 8.12, 2.24], [5.02, 0.9, 11.19], [7.92, 9.48, 9.64], [10.42, 1.55, 3.82], [4.59, 7.02, 11.29], [6.14, 6.66, 3.53], [9.97, 3.94, 4.21], [0.93, 3.07, 4.25], [6.98, 2.77, 8.4], [3.48, 7.58, 6.69], [2.33, 5.76, 7.64], [1.23, 6.74, 5.77], [6.15, 8.94, 0.06], [10.69, 6.64, 1.63], [5.0, 10.42, 9.66]], "Mo": [[0.31, 1.03, 9.07], [10.36, 10.87, 1.93], [10.52, 10.62, 5.02], [4.72, 3.06, 9.86], [6.95, 6.95, 9.85], [3.28, 6.8, 4.02], [9.98, 6.23, 5.42], [7.13, 4.01, 2.23], [1.98, 3.88, 9.17], [1.58, 10.18, 2.58], [5.12, 5.83, 5.94], [1.61, 2.15, 6.76], [2.16, 6.92, 1.62], [2.96, 1.03, 9.03], [8.0, 0.97, 6.54], [8.08, 9.58, 5.79], [3.98, 10.4, 3.74], [6.67, 5.14, 7.77], [10.95, 6.2, 8.27], [5.65, 2.75, 5.76], [9.09, 2.01, 1.74], [2.57, 4.04, 2.38], [9.86, 7.02, 10.44], [3.51, 2.12, 4.23], [1.04, 0.07, 0.1], [0.39, 8.17, 3.64], [6.03, 1.29, 2.58], [4.74, 3.09, 1.29], [5.95, 0.15, 5.01], [7.48, 6.88, 1.09], [3.05, 9.24, 0.6], [9.5, 10.72, 7.86], [7.52, 2.45, 11.17], [7.93, 2.39, 4.32], [2.05, 9.98, 9.71], [7.69, 7.17, 5.5], [2.04, 9.27, 5.33], [10.86, 9.13, 9.33], [1.07, 10.79, 7.21], [8.28, 11.31, 3.61], [6.81, 9.32, 3.08], [6.21, 4.76, 10.98], [8.92, 4.07, 6.86], [8.87, 8.98, 0.76], [0.37, 4.94, 10.93], [1.7, 7.0, 10.25], [2.31, 2.44, 11.25], [8.85, 4.58, 9.36], [10.49, 1.68, 6.4], [5.97, 7.82, 7.62], [8.74, 7.47, 7.97], [3.92, 3.42, 7.43], [10.63, 2.63, 11.02], [1.44, 0.52, 4.56], [7.32, 4.71, 4.9], [10.64, 8.51, 6.39], [9.19, 8.55, 3.34], [2.83, 4.51, 5.31], [5.19, 8.75, 5.19], [7.44, 11.22, 0.83]]}}, "density": {"method": "The volume that VASP's r²SCAN gave after the learned potential's quench.", "known_error": "Against 31 measured amorphous metals it was 3% high on average, and its root-mean-square error in a change was 9%.", "g_per_cm3": 8.64}, "resistivity": {"method": "Calculated by the Kubo–Greenwood formula, in r²SCAN without spin, by our plane-wave PAW DFT code, at 500 eV on a shifted 3×3×3 mesh. The formula's delta function is broadened to a half-width of 0.1 eV at 1/e of its height. The conductivity is averaged over the axes. The structure is VASP's relaxed one, with no thermal motion, so the temperature enters only by the Fermi function. Spin–orbit coupling, localisation beyond the cell, and a real sample's impurities, voids and surfaces are left out.", "known_error": "It narrowly missed our bar on 93 measured amorphous metals with under 40% of Mn, Fe and Co. It was about 10% low on average, and the root-mean-square error of the logarithm was 26% (32% among films), against 53% for one constant. By a split made afterwards, the 71 that are based on transition metals give 21% against 28%, with 83% of clearly different pairs in the right order, where our bar is 85%. All ten that measure over 300 µΩ cm came out at 0.4 to 0.7 of that. Only one of the 93 held nitrogen, and none was a boride or phosphide of an early transition metal.", "cautions": ["Some of these results are doubtful; see the notes after them."], "at_300_k_microohm_cm": 152.0, "at_other_broadenings_microohm_cm": {"0.05 eV": 161.0, "0.2 eV": 144.0, "0.4 eV": 136.0}, "notes_on_the_results": {"cautions": ["In this cell, the program found no broadening at which the conductivity is level at 300 K.", "Among the checked alloys that were calculated at 100 to 200 µΩ cm, one constant did as well as this method (22%), so a small difference from another such alloy may not be real."]}}, "density_of_states": {"method": "Our sums over the same levels, in r²SCAN without spin, by our plane-wave PAW DFT code, each broadened by exp(−x²/s²) with s = 0.15 eV, and counting both spins.", "known_error": "It wasn't checked against measurements. A measured Sommerfeld coefficient is larger than the bare one, by the electrons' coupling to vibrations and spins.", "at_the_fermi_level_per_ev_and_atom": 0.62}, "run_times": ["r²SCAN ground state and Kubo–Greenwood sums in our DFT code (98 atoms): 206 s on 16 vCPUs (AMD EPYC)."]}